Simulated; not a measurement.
{"formula": "KMg2ReN4", "space_group": "Pmn2_1", "property": "Bader charges", "method": {"name": "r²SCAN, with Bader's analysis of the density", "program": "our DFT code", "known_error": "In our tests on over 100 crystals, our DFT code's and VASP's mean charges of an element differed by 0.01 e in the median, and by about 0.3 e at most, in perchlorates, where our DFT code's match a calculation with all the electrons."}, "notes": ["A Bader charge is not an oxidation state: in a salt it's usually smaller, and in an alloy it also counts how the atoms share the space.", "Our own script averages the atoms' charges, and gives any maximum of the density on a bond between two like atoms of a non-metal or metalloid to those atoms.", "The values leave out spin–orbit coupling.", "The remaining notes are on the crystal's structure and ground state.", "The gap in r²SCAN is typically 20 to 30% too narrow, by our tests."], "structure": {"cell": {"a": 7.554, "b": 5.6, "c": 5.539}, "sites": [["K", "2a", 0, 0.192, 0], ["Mg", "4b", 0.2457, 0.3236, 0.4916], ["Re", "2a", 0, 0.7972, 0.4852], ["N", "2a", 0, 0.1231, 0.5186], ["N", "2a", 0, 0.7284, 0.164], ["N", "4b", 0.1904, 0.6632, 0.6266]], "relaxed_in": "r²SCAN", "starting_structure": "a calculated one from the Alexandria database"}, "values": {"mean_charges_e": {"K": 0.78, "Mg": 1.71, "Re": 2.31, "N": -1.63}, "mean_basin_volumes_Å3": {"K": 17.4, "Mg": 5.8, "Re": 12.9, "N": 18.8}}, "ground_state": {"method": "r²SCAN", "program": "our DFT code", "energy_above_hull_meV_per_atom": 0, "magnetic_order": "none"}, "run_times": {"this_property": ["Our DFT code, r²SCAN single point with Bader charges (16 atoms, 180 k-points): 34 s on 4 vCPUs (AMD EPYC)."]}}